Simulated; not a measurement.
{"formula": "Ca2Sc4P3O2", "space_group": "I4/mmm", "property": "electric field gradients and quadrupole couplings", "method": {"name": "r²SCAN", "program": "dft", "known_error": "In our tests on 74 crystals, 83 quadrupole couplings of various elements lay typically 10% from the measured ones, and within 25% four times in five, though small ones can be far off."}, "notes": ["The gradients are for atoms at rest. Vzz is the tensor's principal value of largest size. A coupling is the size of eQVzz/h, for the isotope's tabulated quadrupole moment Q (Stone, IAEA, INDC(NDS)-0833, 2021). A site's number counts its element's sites in the structure's order."], "structure": {"cell": {"a": 4.216, "c": 22.104}, "sites": [["Ca", "4e", 0, 0, 0.3032], ["Sc", "8g", 0, 0.5, 0.0777], ["P", "2a", 0, 0, 0], ["P", "4e", 0, 0, 0.1679], ["O", "4e", 0, 0, 0.411]], "relaxed_in": "r²SCAN", "starting_structure": "a calculated one from the Alexandria database"}, "values": {"sites": {"Ca": {"Vzz_1e21_V_per_m2": -2.49, "asymmetry": 0.0, "isotope": "43Ca", "quadrupole_coupling_size_MHz": 2.46, "highest_NQR_line_MHz": 0.527}, "Sc": {"Vzz_1e21_V_per_m2": -4.98, "asymmetry": 0.61, "Vzz_axis": "at right angles to c (towards a neighbouring O)", "isotope": "45Sc", "quadrupole_coupling_size_MHz": 26.5, "highest_NQR_line_MHz": 5.45}, "P1": {"Vzz_1e21_V_per_m2": -0.14, "asymmetry": 0.0}, "P2": {"Vzz_1e21_V_per_m2": 0.07, "asymmetry": 0.0}, "O": {"Vzz_1e21_V_per_m2": 0.08, "asymmetry": 0.0, "isotope": "17O", "quadrupole_coupling_size_MHz": 0.052, "highest_NQR_line_MHz": 0.016}}}, "ground_state": {"method": "r²SCAN", "program": "dft", "energy_above_hull_meV_per_atom": 38, "magnetic_order": "none"}, "notes_on_the_results": {"notes": ["At Ca, P1, P2 and O, a coarser mesh of k-points may change the gradient by up to a quarter, or by 0.04 × 10²¹ V/m² where it is small."]}, "run_times": {"this_property": ["r²SCAN single point with electric field gradients (11 atoms, 1,125 k-points): 6 s on 16 vCPUs (AMD EPYC).", "r²SCAN single point with electric field gradients (11 atoms, 576 k-points): 16 s on 4 vCPUs (AMD EPYC).", "Together these used 2.7 vCPU-minutes."]}}